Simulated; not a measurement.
{"formula": "TaN", "space_group": "Fm-3m", "property": "relaxed structure and ground state", "method": {"name": "r²SCAN+D4", "program": "dft", "in_general": "The crystal is relaxed with density functional theory in a plane-wave PAW code, using r²SCAN+D4, with spin. That is r²SCAN, a meta-GGA functional, with the D4 correction for dispersion forces. DFT starts from a learned potential's guess (PET-MAD or PET-OMat) where that lies near the starting structure, and from the starting structure too where the guess goes far. A few collinear magnetic orders are tried wherever a moment survives, and the relaxation keeps the starting symmetry unless such an order lowers it. All this is at 0 K, for perfectly ordered crystals, without zero-point energy, spin–orbit coupling or a Hubbard U. D4 adds an attraction between pairs of atoms, whose strength goes by their elements, their numbers of neighbours and their estimated charges, and a term for triples. For many elements the pairs' strength can change abruptly with the number of neighbours, which put steps of up to 40 meV per atom in the energies of their measured crystals as we scaled the cells. Such steps turned up with Be, Na, Mg, K, Ca, Cr, Mn, Fe, Co, Ni, Rb, Sr, Tc, Ru, Pd, In, Sn, Cs, Ba, Eu, Re, Os, Tl and Pb, though seldom with some of them. Smaller ones, of up to about 7 meV per atom, also turned up with some of the other elements, most often Mo and W."}, "values": {"volume_Å3_per_atom": 10.57, "density_g_per_cm3": 15.32, "formation_energy_eV_per_atom": -1.027, "band_gap_eV": 0.0, "magnetic_order": "none"}, "structure": {"cell": {"a": 4.389}, "sites": [["Ta", "4a", 0, 0, 0], ["N", "4b", 0.5, 0.5, 0.5]], "relaxed_in": "r²SCAN+D4", "starting_structure": "a calculated one from the Materials Project", "before_relaxation": {"space_group": "Fm-3m", "cell": {"a": 4.423}, "sites": [["Ta", "4a", 0, 0, 0], ["N", "4b", 0.5, 0.5, 0.5]]}}, "notes_on_the_results": {"notes": ["Relaxed TaN: space group Fm-3m, 2 atoms in the primitive cell, 10.57 Å³ per atom, 15.32 g/cm³", "Neighbours: Ta has 6 N at 2.19 Å and 12 Ta at 3.10 Å [TaN₆ octahedron]. N has 6 Ta at 2.19 Å.", "Formation energy: −1.027 eV per atom, from bcc Ta (space group Im-3m) and N₂ molecules.", "Magnetism: no moments. No lower state came from starting with parallel spins.", "Band gap (r²SCAN+D4): none, so it is a metal. The density of states at the Fermi level, averaged over about 0.1 eV, is 0.36 per eV per atom."]}, "run_times": {"this_calculation": ["r²SCAN+D4 single point, 4 runs (2 atoms): from 1 s (14×14×14 k-mesh, light settings) to 4 s (14×14×14 k-mesh, spin-polarised, light settings) on 4 vCPUs (Intel Xeon), summing to 10 s.", "r²SCAN+D4 relaxation, 2 runs (2 atoms, 4 steps): 6 s (16×16×16 k-mesh) and 8 s (21×21×21 k-mesh) on 4 vCPUs (Intel Xeon).", "r²SCAN+D4 single point with band energies (2 atoms, 2,000 k-points, bands at 298 k-points): 3 s on 4 vCPUs (Intel Xeon).", "Together these used 1.8 vCPU-minutes."]}}